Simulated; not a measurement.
{"material": "amorphous Zn₆₇Ga₁₇Hf₁₆ oxide", "family": "amorphous oxide semiconductors", "design": {"base": "Zn", "second": "Ga", "second_percent": 17, "third": "Hf", "third_percent": 16, "fourth": null, "fourth_percent": 0}, "nominal_atomic_percent": {"Ga": 7.57, "Hf": 7.13, "O": 55.46, "Zn": 29.84}, "method": "One cell of this glass, which learned potentials quenched from the melt and DFT then relaxed. One cell's values scatter about the glass's. Springs kept the hot anions from pairing. So fast a quench leaves more disorder than a real glass has, and the composition may really crystallise or unmix. VASP then calculated the cells in r²SCAN+rVV10 at one k-point, without spin. A cell counts as relaxed if no force is over 0.15 eV/Å. A learned potential proposes how the ions follow a strain or a field, and directions in which it slides are pinned. That can leave one cell's modulus a fifth too high. The moduli are Voigt's averages, an upper bound. Neighbours are counted within 1.32 times the cation's usual distance to its three nearest anions, and their means are over the cations. The mean bond length averages each kind of bond's median. The formation energy is from the elements' crystals and molecules, whose runs had their own cutoff and k-meshes, with no correction. The electrons' responses are plain r²SCAN's. ε∞ is from our DFT code, by perturbation theory on a 3×3×3 mesh, with the cells as VASP had relaxed them. The ions' part of κ is VASP's, with Born charges from a finite field at one k-point. The spectrum is VASP's, of independent electrons on a 3×3×3 mesh, with the empty bands raised by HSE06's shift. Tauc's line is fitted where α is 30,000 to 200,000 per cm, and no gap is given where it ends well below the cells' lowest transitions. The index is at 633 nm, from our DFT code's ε∞, with that spectrum's dispersion.", "check_against_measurements": {"summary": "Against measurements on dense films and bulk glasses of oxides and oxynitrides, this method's mean error, and its root-mean-square error in a change, were: density 1% low and 5% (45 cases); Young's modulus 18% low and 21% (29 cases); index 1% high and 3% (34 cases); dielectric constant κ 3% low and 37% (76 cases); Tauc gap 13% low and 23% (31 cases, and 1 with no value). Over amorphous materials of all sorts, they were 1% high and 2% for 50 bond lengths, and 1% high and 13% for 53 coordination numbers. No formation energy or thermal conductivity was compared. Those cases had ε∞ from VASP's finite field at one k-point, so the index and κ with our DFT code's ε∞ haven't been compared with measurements.", "properties": {"density": {"bar": "met", "least_change_taken_as_resolved": "12%"}, "Young's modulus": {"bar": "missed, with an error in a change of 21% (23% among films), against a bar of 11% and 64% for predicting no change", "least_change_taken_as_resolved": "26%"}, "refractive index": {"bar": "missed, with an error in a change of 4.1% among films, against a bar of 3.5% and 19% for predicting no change", "least_change_taken_as_resolved": "7%"}, "dielectric constant κ": {"bar": "missed, with an error in a change of 37% (45% among films), against a bar of 15% and 90% for predicting no change", "least_change_taken_as_resolved": "57%"}, "mean bond length": {"bar": "missed, with an error in a change of 2.7% among films, against a bar of 2% and 22% for predicting no change", "least_change_taken_as_resolved": "4%"}, "mean coordination number": {"bar": "missed, with an error in a change of 13% (15% among films), against a bar of 10% and 69% for predicting no change", "least_change_taken_as_resolved": "17%"}}}, "atoms_in_the_cell": {"Ga": 8, "Hf": 7, "O": 56, "Zn": 30}, "density_g_per_cm3": 6.413, "youngs_modulus_gpa": 111.71, "mean_coordination": 4.711, "mean_bond_length_angstrom": 1.995, "formation_energy_ev_per_atom": -2.096, "static_dielectric_constant": 14.34, "refractive_index": 2.047, "bulk_modulus_gpa": 117.818, "shear_modulus_gpa": 41.621, "electronic_dielectric_constant": 4.04, "hse06_gap_between_levels_at_gamma_ev": 3.224, "failures": [], "structure_from_the_learned_potential": {"cubic_cell_side_angstrom": 10.715, "positions_angstrom": {"Ga": [[7.882, 8.792, 0.078], [7.93, 9.84, 8.021], [3.33, 9.253, 6.371], [6.013, 4.746, 7.934], [9.862, 9.672, 2.747], [9.474, 8.708, 5.957], [0.714, 1.197, 7.424], [1.825, 7.608, 10.199]], "Hf": [[6.234, 7.119, 5.395], [3.107, 2.207, 2.425], [4.953, 8.059, 8.831], [6.976, 1.966, 2.957], [3.023, 3.764, 7.887], [3.153, 0.262, 9.412], [5.386, 0.208, 0.757]], "O": [[5.852, 6.653, 1.506], [6.981, 5.637, 6.585], [0.651, 7.634, 8.733], [1.612, 9.434, 10.476], [2.439, 5.477, 6.96], [4.905, 8.005, 6.819], [6.397, 9.245, 1.168], [0.819, 6.324, 0.41], [1.154, 0.944, 9.203], [9.916, 9.844, 4.584], [0.578, 8.53, 2.414], [8.622, 7.053, 10.511], [1.668, 5.909, 3.634], [3.651, 1.589, 7.863], [1.726, 0.049, 6.349], [9.519, 4.564, 5.178], [3.899, 3.955, 1.584], [9.624, 2.759, 10.473], [6.967, 4.244, 0.702], [2.13, 0.503, 3.148], [2.02, 3.911, 9.625], [1.586, 2.775, 6.789], [4.853, 3.735, 6.773], [8.678, 8.571, 1.907], [6.765, 8.934, 9.142], [1.252, 3.031, 1.782], [9.82, 5.366, 2.324], [6.292, 3.755, 3.586], [9.737, 1.95, 7.242], [8.924, 10.104, 9.92], [5.313, 1.21, 9.762], [5.02, 1.048, 2.626], [3.38, 8.806, 2.409], [7.028, 3.233, 8.473], [9.724, 4.913, 8.255], [3.445, 2.731, 4.34], [4.379, 9.48, 10.352], [7.456, 0.828, 4.444], [8.702, 2.955, 2.739], [7.158, 1.25, 1.061], [4.77, 5.952, 4.593], [5.954, 6.322, 9.001], [10.526, 1.793, 4.668], [7.623, 6.571, 4.009], [9.761, 9.795, 7.462], [4.615, 4.101, 9.261], [10.175, 0.483, 1.806], [3.244, 0.943, 0.672], [3.249, 9.316, 8.201], [5.902, 8.808, 4.14], [10.238, 7.051, 5.932], [4.308, 10.562, 5.466], [3.54, 6.928, 10.211], [2.292, 8.007, 5.49], [7.029, 0.476, 7.131], [7.66, 8.622, 6.329]], "Zn": [[6.949, 7.905, 2.692], [10.498, 2.147, 2.795], [4.353, 9.979, 3.594], [8.882, 1.145, 5.672], [1.869, 10.015, 1.608], [8.176, 4.733, 3.737], [4.863, 3.991, 4.889], [8.887, 5.632, 6.715], [10.549, 5.938, 4.266], [3.46, 4.885, 10.627], [5.728, 1.746, 7.825], [6.395, 10.208, 5.503], [0.931, 0.195, 4.608], [0.015, 3.331, 5.866], [3.198, 1.493, 5.839], [1.126, 5.005, 1.922], [2.024, 7.87, 3.505], [10.154, 6.212, 9.509], [1.209, 6.998, 7.002], [4.481, 7.931, 1.116], [8.881, 4.026, 1.087], [2.983, 6.023, 5.183], [8.985, 0.985, 0.343], [0.857, 2.668, 10.444], [6.932, 6.036, 10.634], [6.045, 3.031, 10.232], [0.045, 9.628, 9.217], [5.515, 4.888, 2.159], [8.968, 3.173, 8.611], [9.985, 7.13, 1.494]]}}, "structure_relaxed_by_dft": {"cubic_cell_side_angstrom": 10.65, "positions_angstrom": {"Ga": [[7.817, 8.73, 0.049], [7.891, 9.819, 7.967], [3.279, 9.211, 6.322], [5.984, 4.709, 7.922], [9.794, 9.625, 2.707], [9.429, 8.662, 5.914], [0.655, 1.143, 7.364], [1.825, 7.564, 10.137]], "Hf": [[6.195, 7.085, 5.363], [3.092, 2.219, 2.419], [4.909, 8.005, 8.776], [6.934, 1.959, 2.915], [3.0, 3.714, 7.866], [3.097, 0.243, 9.356], [5.336, 0.212, 0.736]], "O": [[5.826, 6.618, 1.532], [6.918, 5.589, 6.541], [0.647, 7.59, 8.668], [1.596, 9.385, 10.415], [2.493, 5.442, 6.919], [4.866, 7.941, 6.761], [6.329, 9.18, 1.151], [0.822, 6.27, 0.403], [1.106, 0.924, 9.155], [9.834, 9.801, 4.536], [0.558, 8.456, 2.389], [8.57, 6.985, 10.432], [1.654, 5.857, 3.601], [3.582, 1.566, 7.836], [1.714, 0.004, 6.31], [9.462, 4.54, 5.142], [3.856, 3.972, 1.621], [9.579, 2.766, 10.407], [6.899, 4.186, 0.771], [2.165, 0.489, 3.159], [2.001, 3.907, 9.586], [1.564, 2.739, 6.767], [4.862, 3.618, 6.769], [8.611, 8.538, 1.86], [6.707, 8.893, 9.07], [1.246, 3.0, 1.761], [9.748, 5.338, 2.303], [6.284, 3.726, 3.622], [9.64, 1.944, 7.191], [8.866, 10.05, 9.827], [5.289, 1.187, 9.672], [4.988, 1.082, 2.606], [3.347, 8.773, 2.37], [7.016, 3.228, 8.476], [9.721, 4.884, 8.161], [3.383, 2.746, 4.332], [4.331, 9.417, 10.283], [7.417, 0.781, 4.363], [8.674, 2.912, 2.72], [7.126, 1.226, 1.025], [4.768, 5.886, 4.494], [5.941, 6.293, 8.96], [10.482, 1.78, 4.659], [7.645, 6.572, 4.014], [9.743, 9.791, 7.385], [4.592, 4.059, 9.23], [10.195, 0.473, 1.746], [3.216, 0.956, 0.666], [3.195, 9.228, 8.155], [5.837, 8.753, 4.114], [10.193, 7.007, 5.891], [4.291, 10.524, 5.447], [3.538, 6.876, 10.145], [2.288, 7.931, 5.427], [6.996, 0.513, 7.056], [7.617, 8.565, 6.314]], "Zn": [[6.921, 7.888, 2.689], [10.454, 2.134, 2.791], [4.279, 9.96, 3.575], [8.802, 1.157, 5.615], [1.811, 9.998, 1.593], [8.118, 4.697, 3.723], [4.853, 3.929, 4.905], [8.825, 5.626, 6.664], [10.447, 5.945, 4.208], [3.452, 4.871, 10.583], [5.692, 1.775, 7.75], [6.34, 10.153, 5.46], [0.924, 0.169, 4.573], [0.021, 3.336, 5.847], [3.147, 1.492, 5.813], [1.125, 4.963, 1.904], [2.019, 7.821, 3.459], [10.114, 6.147, 9.452], [1.228, 6.933, 6.952], [4.476, 7.901, 1.116], [8.825, 4.003, 1.081], [2.975, 5.95, 5.111], [8.951, 0.995, 0.316], [0.871, 2.617, 10.387], [6.878, 5.957, 10.612], [6.017, 2.976, 10.212], [0.048, 9.56, 9.154], [5.426, 4.925, 2.294], [8.937, 3.166, 8.555], [9.911, 7.084, 1.46]]}}, "run_times": ["r²SCAN response to a field in our DFT code, 4 runs (99 to 101 atoms): 29 to 33 s each on one H100."]}